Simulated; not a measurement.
{"material": "amorphous Al₀.₉Ge₀.₁O₁.₅₅ on GaN", "family": "amorphous insulators on GaN and silicon carbide", "design": {"channel": "GaN", "host": "Al", "guest": "Ge", "share": 0.1, "nitrogen": 0}, "what": "one cell of amorphous Al₀.₉Ge₀.₁O₁.₅₅", "formula": "Al44Ge5O76", "method": "Quenched from the melt with the learned potential PET-MAD, which also gave the vibrations, and relaxed with its cell in r²SCAN (our DFT code). The gap with vibrations is from one snapshot, so its difference from the gap at rest is noisy. A gap is at Γ. It passes over one filled level for every 20 anions, and up to as many empty ones that are spread over fewer than ten atoms. Our DFT code is version 0.2.0, and VASP is version 6.6.1, in our patched build r10. PET-MAD gives forces in two ways, as the gradient of its energy and by a quicker direct prediction, which needn't agree with it. This cell was quenched with the gradient, and the glasses in the method's own check against measurements with the direct forces. The optical permittivity is from r²SCAN in VASP.", "check_against_measurements": {"summary": "Barriers for holes were compared with 18 photoemission values from three groups, mostly of simple oxides on GaN. A change of insulator within one group's values was 0.63 eV off, against 1.03 eV for predicting no change, but among the metal oxides alone it was hardly better than predicting no change. Barriers for electrons failed the same check (1.6 eV off, no better than no change), and oxynitrides, the interface's own dipole and the other properties are unchecked.", "properties": {"barrier for holes": {"bar": "missed, with an error in a change of 0.63 eV, where 0.5 was allowed and predicting no change gives 1.03", "least_change_taken_as_resolved": "0.65 eV"}}, "failed": {"barrier for electrons": "an error in a change of 1.63 eV, against a bar of 0.50 and 1.60 for predicting no change"}}, "known_limit": "Against 12 measured cases on GaN and SiC, ten of this method's conduction edges were within about 0.8 eV, as often high as low. MgO's was about 3 eV too low, and that of an oxide of Al and Ti 1.5 eV too high. So a change in the barrier for electrons between insulators was no better than predicting none.", "caveats": ["By our own rule, a cell is partly crystallised if its cations' strongest Bragg peak is over half a perfect crystal's. Glassy ones have 0.15 to 0.4 of it, and some lie between.", "The hybrid's gaps of these glasses can miss those of real films by about 2 eV either way. Silica's is 9.9 eV against a measured 8.9 (Afanas'ev and Stesmans, 2000), and MgO's barriers on GaN are 2.3 eV for holes and 0.1 for electrons, against a measured 1.2 and 2.8 (Supardan and colleagues, 2019)."], "quench_ps": 13.8, "partly_crystallised": false, "density_g_cm3": 3.088, "optical_permittivity_zz": 2.706, "gap_ev": {"r2scan": 3.752, "hse06": 4.882, "dielectric_dependent_pbe0": 6.856, "dielectric_dependent_pbe0_with_vibrations": 6.471}, "cations": {"Al": {"anions_around": 4.409, "median_bond_angstrom": 1.805}, "Ge": {"anions_around": 4.4, "median_bond_angstrom": 1.779}}, "largest_force_left_ev_angstrom": 0.055, "structure_from_learned_potential": {"lattice_angstrom": [[11.439, 0.0, 0.0], [0.0, 11.439, 0.0], [0.0, 0.0, 11.439]], "sites_fractional": [["Al", 0.5737, 0.9303, 0.4984], ["O", 0.7367, 0.0478, 0.1831], ["O", 0.4387, 0.9762, 0.191], ["O", 0.9667, 0.2795, 0.4658], ["Al", 0.0395, 0.4271, 0.7913], ["Al", 0.737, 0.0515, 0.9318], ["O", 0.5167, 0.3212, 0.9401], ["Al", 0.1564, 0.0429, 0.6472], ["Al", 0.6812, 0.6929, 0.6363], ["Al", 0.0235, 0.1817, 0.8397], ["Al", 0.5568, 0.3023, 0.4295], ["O", 0.9244, 0.5196, 0.7377], ["O", 0.4061, 0.2841, 0.4578], ["O", 0.1781, 0.7143, 0.9925], ["O", 0.825, 0.7133, 0.724], ["Al", 0.7343, 0.5187, 0.0456], ["Al", 0.4436, 0.5492, 0.6439], ["O", 0.1935, 0.3696, 0.4652], ["Al", 0.5261, 0.3396, 0.0994], ["Al", 0.7941, 0.3123, 0.8795], ["O", 0.7192, 0.0188, 0.7796], ["Al", 0.2096, 0.074, 0.9796], ["O", 0.9038, 0.0692, 0.8857], ["O", 0.9561, 0.9581, 0.1172], ["O", 0.923, 0.2692, 0.1347], ["O", 0.8026, 0.4129, 0.5323], ["O", 0.6038, 0.6093, 0.0074], ["Ge", 0.7845, 0.905, 0.154], ["O", 0.4923, 0.191, 0.1094], ["O", 0.2594, 0.4842, 0.3124], ["O", 0.6302, 0.8427, 0.6219], ["O", 0.9986, 0.3876, 0.2934], ["O", 0.4716, 0.0492, 0.5435], ["Al", 0.8937, 0.6392, 0.2352], ["O", 0.2219, 0.8067, 0.756], ["O", 0.6782, 0.3774, 0.119], ["O", 0.7967, 0.9064, 0.9881], ["O", 0.3365, 0.5599, 0.5338], ["O", 0.024, 0.5241, 0.5099], ["Al", 0.4233, 0.0648, 0.6928], ["Al", 0.3098, 0.7398, 0.0822], ["O", 0.1424, 0.926, 0.5468], ["O", 0.8347, 0.5396, 0.3513], ["Al", 0.8067, 0.5871, 0.8257], ["Al", 0.9365, 0.8134, 0.7062], ["Al", 0.4078, 0.13, 0.4089], ["Ge", 0.102, 0.2802, 0.5457], ["Al", 0.7701, 0.2464, 0.1367], ["Al", 0.5367, 0.3168, 0.7859], ["Al", 0.3107, 0.339, 0.3444], ["O", 0.4104, 0.8189, 0.0062], ["O", 0.3179, 0.5854, 0.0857], ["O", 0.4624, 0.9233, 0.7519], ["O", 0.7835, 0.6333, 0.5368], ["O", 0.8215, 0.7732, 0.218], ["O", 0.5508, 0.6317, 0.5548], ["Al", 0.9283, 0.6094, 0.6094], ["O", 0.4802, 0.8394, 0.4112], ["O", 0.4312, 0.6468, 0.3149], ["Al", 0.4893, 0.1561, 0.9509], ["Al", 0.9561, 0.9418, 0.9618], ["O", 0.7892, 0.2203, 0.3001], ["O", 0.2785, 0.0633, 0.7249], ["O", 0.0403, 0.6634, 0.2409], ["O", 0.4313, 0.6587, 0.7688], ["Al", 0.616, 0.9059, 0.764], ["Al", 0.7111, 0.5251, 0.452], ["O", 0.7771, 0.4562, 0.9146], ["Al", 0.1389, 0.7564, 0.3006], ["Al", 0.6971, 0.758, 0.9945], ["O", 0.3181, 0.1989, 0.2801], ["O", 0.9457, 0.3137, 0.8575], ["O", 0.0981, 0.9044, 0.3157], ["O", 0.8099, 0.6625, 0.9635], ["Ge", 0.9311, 0.435, 0.4252], ["O", 0.6013, 0.4413, 0.4007], ["Al", 0.1498, 0.0174, 0.4146], ["O", 0.106, 0.4536, 0.0799], ["Al", 0.8696, 0.0519, 0.7139], ["Al", 0.1777, 0.7772, 0.5707], ["O", 0.0446, 0.1123, 0.3139], ["Ge", 0.7528, 0.2862, 0.6139], ["Ge", 0.1399, 0.8095, 0.8812], ["O", 0.0366, 0.7238, 0.6291], ["O", 0.6943, 0.3142, 0.7583], ["Al", 0.0731, 0.0082, 0.2024], ["O", 0.3593, 0.0812, 0.989], ["Al", 0.9791, 0.4164, 0.1404], ["Al", 0.6885, 0.0989, 0.3273], ["O", 0.5513, 0.1684, 0.3411], ["Al", 0.3596, 0.112, 0.156], ["O", 0.689, 0.9825, 0.4186], ["Al", 0.1849, 0.5456, 0.9971], ["O", 0.1381, 0.1918, 0.9301], ["O", 0.4374, 0.4039, 0.2039], ["O", 0.4928, 0.1668, 0.7869], ["O", 0.8649, 0.5242, 0.1328], ["Al", 0.4305, 0.6906, 0.4615], ["O", 0.1453, 0.5136, 0.8547], ["O", 0.9872, 0.8203, 0.8553], ["Al", 0.9495, 0.2328, 0.2993], ["O", 0.2741, 0.7947, 0.2237], ["O", 0.1585, 0.1393, 0.5219], ["O", 0.1239, 0.948, 0.9473], ["O", 0.8587, 0.1922, 0.6571], ["Al", 0.51, 0.9217, 0.0613], ["O", 0.2017, 0.0565, 0.1348], ["O", 0.6578, 0.5911, 0.7602], ["O", 0.3055, 0.0043, 0.3817], ["Al", 0.3747, 0.5401, 0.2261], ["O", 0.3382, 0.7763, 0.5767], ["O", 0.7462, 0.2021, 0.9816], ["Al", 0.3787, 0.8881, 0.3035], ["O", 0.6355, 0.8403, 0.1122], ["O", 0.5837, 0.0261, 0.9668], ["O", 0.1769, 0.6922, 0.4368], ["O", 0.0342, 0.0807, 0.7244], ["Al", 0.3752, 0.7981, 0.7236], ["O", 0.6364, 0.2348, 0.5406], ["Al", 0.5549, 0.645, 0.8625], ["Al", 0.2051, 0.532, 0.4523], ["O", 0.0932, 0.3213, 0.6897], ["O", 0.6167, 0.7917, 0.867], ["O", 0.8873, 0.9294, 0.6339], ["O", 0.4724, 0.418, 0.7022]]}, "structure_after_r2scan": {"lattice_angstrom": [[11.213, -0.097, 0.07], [-0.097, 11.493, 0.21], [0.07, 0.21, 11.546]], "sites_fractional": [["Al", 0.5682, 0.9262, 0.5], ["O", 0.7313, 0.0406, 0.1852], ["O", 0.4374, 0.9773, 0.1894], ["O", 0.9633, 0.2793, 0.4685], ["Al", 0.0467, 0.4288, 0.7918], ["Al", 0.7373, 0.0525, 0.9281], ["O", 0.5132, 0.3242, 0.9404], ["Al", 0.1612, 0.0396, 0.6435], ["Al", 0.6878, 0.6917, 0.6378], ["Al", 0.0309, 0.1915, 0.8176], ["Al", 0.5616, 0.2951, 0.433], ["O", 0.9323, 0.5237, 0.7392], ["O", 0.4059, 0.2799, 0.4547], ["O", 0.1728, 0.7132, 0.9921], ["O", 0.8256, 0.7157, 0.7265], ["Al", 0.735, 0.5188, 0.0453], ["Al", 0.4437, 0.5487, 0.6426], ["O", 0.1959, 0.3702, 0.4677], ["Al", 0.5233, 0.3407, 0.0984], ["Al", 0.7968, 0.3148, 0.8822], ["O", 0.7167, 0.0159, 0.7786], ["Al", 0.2059, 0.0802, 0.9813], ["O", 0.9021, 0.0701, 0.881], ["O", 0.9508, 0.9598, 0.1162], ["O", 0.9236, 0.2742, 0.1372], ["O", 0.8028, 0.4157, 0.5411], ["O", 0.5989, 0.6024, 0.0067], ["Ge", 0.78, 0.9019, 0.1517], ["O", 0.4948, 0.1921, 0.112], ["O", 0.261, 0.4866, 0.3114], ["O", 0.6254, 0.8355, 0.6223], ["O", 0.9943, 0.3907, 0.2956], ["O", 0.4688, 0.0446, 0.5442], ["Al", 0.8878, 0.6385, 0.2385], ["O", 0.225, 0.8132, 0.7595], ["O", 0.6776, 0.3751, 0.117], ["O", 0.7943, 0.9045, 0.9874], ["O", 0.3405, 0.56, 0.529], ["O", 0.0278, 0.5235, 0.507], ["Al", 0.4294, 0.0678, 0.6948], ["Al", 0.3037, 0.7425, 0.083], ["O", 0.1455, 0.9251, 0.5464], ["O", 0.83, 0.5413, 0.3568], ["Al", 0.8111, 0.5881, 0.8272], ["Al", 0.9404, 0.8152, 0.7033], ["Al", 0.4037, 0.1283, 0.4094], ["Ge", 0.1021, 0.277, 0.546], ["Al", 0.7684, 0.2445, 0.1356], ["Al", 0.5341, 0.3193, 0.7879], ["Al", 0.3189, 0.341, 0.3365], ["O", 0.4012, 0.8278, 0.004], ["O", 0.3212, 0.5898, 0.0838], ["O", 0.4632, 0.9235, 0.7517], ["O", 0.7916, 0.6346, 0.5399], ["O", 0.8156, 0.7708, 0.219], ["O", 0.5619, 0.6236, 0.5476], ["Al", 0.9357, 0.6082, 0.6064], ["O", 0.4775, 0.8372, 0.4092], ["O", 0.4415, 0.6449, 0.3098], ["Al", 0.492, 0.1591, 0.9544], ["Al", 0.9557, 0.9455, 0.9602], ["O", 0.7861, 0.2142, 0.2982], ["O", 0.2813, 0.0706, 0.7206], ["O", 0.0373, 0.6637, 0.2449], ["O", 0.4329, 0.6549, 0.7653], ["Al", 0.6177, 0.9, 0.7604], ["Al", 0.7033, 0.53, 0.462], ["O", 0.7836, 0.4569, 0.9184], ["Al", 0.1342, 0.7586, 0.302], ["Al", 0.6941, 0.7569, 0.9936], ["O", 0.3158, 0.1993, 0.2796], ["O", 0.9497, 0.3162, 0.8567], ["O", 0.0923, 0.9049, 0.3174], ["O", 0.8085, 0.6623, 0.9629], ["Ge", 0.9276, 0.4357, 0.4273], ["O", 0.6054, 0.4351, 0.4038], ["Al", 0.1449, 0.0176, 0.4134], ["O", 0.1057, 0.4586, 0.0783], ["Al", 0.8709, 0.0492, 0.7151], ["Al", 0.1826, 0.7767, 0.5654], ["O", 0.0385, 0.1118, 0.3155], ["Ge", 0.7528, 0.2863, 0.6213], ["Ge", 0.142, 0.8167, 0.8836], ["O", 0.0408, 0.7249, 0.6277], ["O", 0.6955, 0.3201, 0.7625], ["Al", 0.0643, 0.011, 0.205], ["O", 0.3575, 0.0879, 0.993], ["Al", 0.9772, 0.4217, 0.1434], ["Al", 0.6874, 0.0906, 0.3264], ["O", 0.5526, 0.1643, 0.346], ["Al", 0.3566, 0.1139, 0.1575], ["O", 0.6897, 0.977, 0.4228], ["Al", 0.1893, 0.5482, 0.9924], ["O", 0.1385, 0.1928, 0.9179], ["O", 0.4334, 0.4028, 0.204], ["O", 0.4961, 0.1684, 0.7906], ["O", 0.8616, 0.5269, 0.1375], ["Al", 0.4348, 0.6851, 0.4545], ["O", 0.1586, 0.5116, 0.8511], ["O", 0.9883, 0.8283, 0.8515], ["Al", 0.947, 0.2351, 0.3012], ["O", 0.2718, 0.7949, 0.2235], ["O", 0.1579, 0.1382, 0.5176], ["O", 0.1252, 0.9488, 0.9538], ["O", 0.8608, 0.1941, 0.667], ["Al", 0.5056, 0.9229, 0.0613], ["O", 0.1945, 0.0633, 0.1357], ["O", 0.6592, 0.5864, 0.7611], ["O", 0.3035, 0.0021, 0.3788], ["Al", 0.3791, 0.5432, 0.2229], ["O", 0.3423, 0.7713, 0.5795], ["O", 0.747, 0.2009, 0.983], ["Al", 0.376, 0.8886, 0.3024], ["O", 0.6287, 0.835, 0.1093], ["O", 0.5834, 0.0289, 0.9703], ["O", 0.1816, 0.6943, 0.4351], ["O", 0.0375, 0.0764, 0.7203], ["Al", 0.3775, 0.7965, 0.7233], ["O", 0.6349, 0.2311, 0.5513], ["Al", 0.5552, 0.6385, 0.8615], ["Al", 0.2059, 0.5308, 0.4497], ["O", 0.0914, 0.3134, 0.6917], ["O", 0.6147, 0.7861, 0.8654], ["O", 0.8856, 0.9311, 0.6329], ["O", 0.4665, 0.4164, 0.7015]]}, "run_times": ["r²SCAN and HSE06 on the channel's crystal in our DFT code (4 atoms): 11 s on 16 vCPUs (Intel Xeon).", "melt and quench of the insulator on the channel with PET-MAD, 10 runs (307 atoms): 1,398 to 2,765 s each on 16 vCPUs (AMD EPYC).", "r²SCAN relaxation of the stack in our DFT code, 10 runs (397 atoms): 320 to 1,260 s each on 16 vCPUs (AMD EPYC, Intel Xeon).", "melt, quench and vibrations of the glass with PET-MAD, on its energy's gradient, 6 runs (125 atoms): 3,855 to 4,158 s each on 4 vCPUs (AMD EPYC).", "r²SCAN relaxation of the glass in our DFT code, 6 runs (125 atoms): 83 to 126 s each on 16 vCPUs (AMD EPYC).", "levels of the glass in our DFT code, once with HSE06 and twice with dielectric-dependent PBE0, 6 runs (125 atoms): 163 to 224 s each on 16 vCPUs (AMD EPYC)."]}